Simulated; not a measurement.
{"formula": "Na3Ba3SbAs2", "space_group": "P-62m", "property": "orbital make-up of the electronic states", "method": {"name": "r²SCAN+rVV10, with Löwdin's projections of the states", "program": "our DFT code", "known_error": "In our tests on 61 crystals, our DFT code and VASP agreed within 0.05 eV on a centre and 1 point on a share nine times in ten, but another choice of orbitals often changes a share by 10 to 60% of itself, and typically moves a centre by 0.1 eV, or by 0.3 for an early metal's d and 0.7 for a metal's p."}, "notes": ["Our DFT code projects the states on free atoms' orbitals, made orthogonal by Löwdin's method, and our own script averages over energy, so counts and shares are approximate.", "A shell's centre is the mean energy of the middle 80% of its filled states, over all its element's atoms, and its marks are the means around their 10% and 90% points. Its count includes its share of the bonds, so a formally empty shell has one too.", "Energies are from the valence-band top, and states are counted down to −17 eV. A shell may have gaps between its marks, so its centre is a mean and needn't be a level. Weight in a distant band can pull a mark far out, and the centre too.", "The shares of the highest filled and the lowest empty state are means over any states that are degenerate with them. Those within 0.3 eV can differ, since a flatter band nearby can outweigh that state.", "The rest of the states lies in shells that aren't named, such as most elements' outer s, or in no orbital, as between the atoms. Most metals' empty p shells aren't projected on, so their neighbours' counts and shares take in part of that weight.", "The empty d shell of Ba is projected on for the shares, and not for the counts.", "The d shell of Ba is wide enough to take in part of the neighbours' states, so its weight in the filled states can be too high.", "These states are calculated without spin–orbit coupling, which would split Ba 5p and Sb 5p.", "The remaining notes are on the crystal's structure and ground state.", "The gap in r²SCAN+rVV10 is typically 20 to 30% too narrow, by our tests."], "values": {"filled_shells": {"Ba 5p": {"electrons_per_atom": 6.0, "centre_eV": -13.36, "lower_mark_eV": -13.6, "upper_mark_eV": -13.1}, "Sb 5s": {"electrons_per_atom": 1.7, "centre_eV": -8.1, "lower_mark_eV": -8.2, "upper_mark_eV": -7.7}, "Sb 5p": {"electrons_per_atom": 4.8, "centre_eV": -1.24, "lower_mark_eV": -2.1, "upper_mark_eV": -0.5}, "As 4s": {"electrons_per_atom": 1.8, "centre_eV": -8.94, "lower_mark_eV": -9.3, "upper_mark_eV": -8.8}, "As 4p": {"electrons_per_atom": 4.9, "centre_eV": -0.93, "lower_mark_eV": -1.8, "upper_mark_eV": -0.4}}, "shares_within_0.3_eV_of_the_valence_band_top_percent": {"As 4p": 69, "Ba 5d": 13, "Sb 5p": 13, "the rest": 5}, "shares_within_0.3_eV_of_the_conduction_band_bottom_percent": {"Ba 5d": 88, "As 4p": 3, "Sb 5p": 1, "the rest": 7}, "shares_of_the_highest_filled_state_percent": {"As 4p": 88, "Ba 5d": 6, "Sb 5p": 2, "the rest": 5}, "shares_of_the_lowest_empty_state_percent": {"Ba 5d": 91, "Sb 5s": 1, "the rest": 8}}, "structure": {"cell": {"a": 8.175, "c": 4.862}, "sites": [["Na", "3f", 0.2481, 0, 0], ["Ba", "3g", 0.5704, 0, 0.5], ["Sb", "1b", 0, 0, 0.5], ["As", "2c", "1/3", "2/3", 0]], "relaxed_in": "r²SCAN+rVV10", "starting_structure": "a calculated one from the Open Quantum Materials Database"}, "ground_state": {"method": "r²SCAN+rVV10", "program": "our DFT code", "energy_above_hull_meV_per_atom": 1, "magnetic_order": "none"}, "notes_on_the_results": {"notes": ["The highest energy at which Ba 5p holds most of the states is −13.07 eV, and the next band begins 3.75 eV above that."]}, "run_times": {"this_property": ["Our DFT code, r²SCAN+rVV10 single point with density of states, 2 runs (9 atoms, 80 k-points, 768-point k-mesh for the density of states): 24 to 26 s each on 16 vCPUs (Intel Xeon).", "Of these, the runs added for the analysis of the shells (methods run: r²SCAN+rVV10) used 6.9 vCPU-minutes.", "Of these, the runs added for the analysis of the band edges (methods run: r²SCAN+rVV10) used 6.4 vCPU-minutes.", "A calculation may also rest on runs that weren't added for it."]}}